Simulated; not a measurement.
{"formula": "Ca4SbAsO", "space_group": "I4mm", "property": "Seebeck coefficient against doping and temperature", "of": {"carriers": "electrons"}, "method": {"name": "Boltzmann equation at a constant relaxation time, on r²SCAN's bands with spin–orbit coupling", "program": "The DFT code and BoltzTraP2 26.3.1", "known_error": "In our only tests with gaps over 1 eV in r²SCAN, on three oxides and TiCoSb, whose gaps reach 2.2 eV, it fell short of all 14 measured coefficients, typically by a third. Our checks add no k-points between the lines that a note describes, so a value can occasionally be off by several times what they show, above all where many bands cross near an edge, as in a supercell."}, "notes": ["Each mass is that of one parabolic band with as many electrons and the same conductivity or Seebeck coefficient.", "The values without an axis are for grains of all orientations side by side.", "While one sign of carrier conducts, the coefficient depends on how the relaxation time changes with energy, and not on its length. The second set of values has scattering in proportion to the density of states, which in doped crystals missed measurements by more, nearly always falling short, and sometimes had the wrong sign.", "Doping only moves the Fermi level in the static crystal's bands, which is crude at 10²¹ per cm³. Phonon drag and polarons are left out, and whether the crystal can be so doped or so heated isn't calculated.", "The remaining notes are on the crystal's structure and ground state.", "The gap in r²SCAN is typically 20 to 30% too narrow, by our tests.", "With spin–orbit coupling a gap in r²SCAN is usually too narrow, so it needn't be nearer the real one than the gap without."], "values": {"net_doping_per_cm3": [1e+18, 1e+19, 1e+20, 1e+21], "seebeck_coefficient_microvolt_per_K": {"300 K": [-360, -174, -54, null], "600 K": [-455, -262, -105, null], "900 K": [-519, -324, -154, -79]}, "seebeck_coefficient_with_scattering_by_density_of_states_microvolt_per_K": {"300 K": [-309, -128, -19, null], "600 K": [-395, -202, -47, null], "900 K": [-447, -252, -78, 27]}, "seebeck_coefficient_by_axis_microvolt_per_K": {"a": {"300 K": [-359, -174, -54, null], "600 K": [-455, -262, -106, null], "900 K": [-520, -325, -155, -76]}, "c": {"300 K": [-364, -179, -54, null], "600 K": [-457, -263, -95, null], "900 K": [-512, -316, -139, null]}}, "conductivity_over_relaxation_time_1e18_per_ohm_m_s": {"300 K": [0.094, 0.91, 7.3, null], "600 K": [0.083, 0.81, 6.8, null], "900 K": [0.072, 0.71, 6.2, 34]}, "conductivity_over_relaxation_time_by_axis_1e18_per_ohm_m_s": {"a": {"300 K": [0.13, 1.2, 9.9, null], "600 K": [0.11, 1.1, 9.3, null], "900 K": [0.099, 0.97, 8.4, 47]}, "c": {"300 K": [0.025, 0.25, 2.1, null], "600 K": [0.023, 0.23, 1.9, null], "900 K": [0.02, 0.19, 1.6, null]}}, "undoped_seebeck_coefficient_microvolt_per_K": {"600 K": -304, "900 K": -222}, "undoped_seebeck_coefficient_with_scattering_by_density_of_states_microvolt_per_K": {"600 K": -696, "900 K": -532}, "undoped_seebeck_coefficient_by_axis_microvolt_per_K": {"a": {"600 K": -317, "900 K": -235}, "c": {"600 K": -182, "900 K": -109}}, "undoped_conductivity_over_relaxation_time_1e18_per_ohm_m_s": {"600 K": 5.7e-06, "900 K": 0.0009}, "undoped_conductivity_over_relaxation_time_by_axis_1e18_per_ohm_m_s": {"a": {"600 K": 7.7e-06, "900 K": 0.0012}, "c": {"600 K": 1.7e-06, "900 K": 0.00027}}, "undoped_carriers_of_each_sign_per_cm3": {"600 K": 43000000000000.0, "900 K": 7900000000000000.0}, "fermi_level_above_the_conduction_band_bottom_eV": {"300 K": [-0.04, 0.03, 0.19, null], "600 K": [-0.15, -0.02, 0.17, null], "900 K": [-0.28, -0.09, 0.14, 0.5]}, "conductivity_mass_in_electron_masses": {"300 K": [0.3, 0.31, 0.39, null], "600 K": [0.34, 0.35, 0.41, null], "900 K": [0.39, 0.4, 0.46, 0.83]}, "seebeck_mass_in_electron_masses": {"300 K": [0.35, 0.36, 0.39, null], "600 K": [0.37, 0.37, 0.41, null], "900 K": [0.41, 0.41, 0.45, 0.92]}, "highest_power_factor_over_relaxation_time_1e10_W_per_m_K2_s": {"300 K": 2.9, "600 K": 10, "900 K": 21}, "doping_at_that_power_factor_per_cm3": {"300 K": 2e+19, "600 K": 8e+20, "900 K": 1e+21}, "seebeck_coefficient_at_that_power_factor_microvolt_per_K": {"300 K": -135, "600 K": -56, "900 K": -79}, "with_a_coefficient_of_at_least_100_microvolt_per_K": {"highest_power_factor_over_relaxation_time_1e10_W_per_m_K2_s": {"600 K": 7.8, "900 K": 16}, "doping_at_that_power_factor_per_cm3": {"600 K": 6e+19, "900 K": 3e+20}, "seebeck_coefficient_at_that_power_factor_microvolt_per_K": {"600 K": -135, "900 K": -100}}, "gap_of_these_bands_eV": 1.37}, "structure": {"cell": {"a": 4.594, "c": 16.121}, "sites": [["Ca", "2a", 0, 0, 0], ["Ca", "2a", 0, 0, 0.3458], ["Ca", "4b", 0, 0.5, 0.1581], ["Sb", "2a", 0, 0, 0.8026], ["As", "2a", 0, 0, 0.5286], ["O", "2a", 0, 0, 0.1462]], "relaxed_in": "r²SCAN", "starting_structure": "a calculated one, made by putting other elements into a structure from the Materials Project or the Crystallography Open Database and relaxing it with the learned potential PET-OMat"}, "ground_state": {"method": "r²SCAN", "program": "dft", "energy_above_hull_meV_per_atom": 1, "magnetic_order": "none"}, "notes_on_the_results": {"notes": ["The bands have a gap of 1.37 eV, against a gap of 1.50 eV without spin–orbit coupling.", "Within 0.3 eV of their bottom, the conduction bands have minima at the zone-boundary point k = (0, 0, 1) (one valley). Here k is in the reciprocal axes of the conventional cell. Valleys with a barrier of under 15 meV between them count as one. Where two bands cross, the interpolation can make the crossing look like a valley.", "The sums count the calculated bands' states within 1.2 eV of the band edges, with BoltzTraP2's limit on the Fermi function's argument (fd._FD_XMAX) set to 60. For the second set, our script finds the mean squared velocity at each energy in bins of 0.005 meV, on up to eight randomly shifted k-meshes.", "BoltzTraP2 interpolated the bands from 210 k-points that symmetry leaves distinct, and misses further points near the edges by about 1 meV. The crystal's lattice planes lie up to 8.1 Å apart, so each k-point near a band edge was put on a line of 12 across the zone, at right angles to those planes. As a check, the sums were repeated with lines of half as many, and with a Fourier series that is smoother from one line to the next, each time with other random shifts. That changes the given tables of Seebeck coefficients and conductivities by 3% or less, with a coefficient's size taken as at least 86 μV/K and at most 500. Any that it changes by over 5%, or doesn't give, is null, as is an axis's coefficient wherever its conductivity is. So is any mass or power factor that rests on one, or itself changes by over 10%, or whose best doping isn't settled.", "The undoped values hang on the gap, and the coefficient above all on the assumption that electrons and holes have the same relaxation time. At 600 and 900 K they hold only for a perfect crystal, since a real one's defects can outnumber so few carriers. At 300 K so few carriers cross the gap that they aren't given.", "A Seebeck coefficient is also null where the Fermi level would lie over 0.5 eV beyond the gap, which wasn't calculated.", "The highest power factor is sought among the dopings of 10¹⁷ to 10²¹ per cm³ that give the coefficient the carriers' own sign, and leave the Fermi level within 0.5 eV of the gap. At 600 and 900 K it is still rising at one of those limits. At 600 and 900 K its coefficient is under 100 μV/K in size, so the carriers' own conduction of heat would leave a poor thermoelectric."]}, "run_times": {"this_property": ["r²SCAN+SOC single point with band energies, 3 runs (7 atoms, 75 k-points): from 12 s (bands at 30 k-points) to 17 s (bands at 48 k-points) on 16 vCPUs (AMD EPYC), summing to 45 s.", "r²SCAN+SOC single point with band energies (7 atoms, 75 k-points, bands at 114 k-points): 2.5 min on 4 vCPUs (Intel Xeon).", "BoltzTraP2, band interpolation and Boltzmann transport, 3 runs (7 atoms, 18 bands): from 21 s (152 irreducible k-points) to 23 s (210 irreducible k-points) on 4 vCPUs (AMD EPYC), summing to 65 s.", "BoltzTraP2, band interpolation and search for valleys (7 atoms, 18 bands, 102 irreducible k-points): 3 s on 4 vCPUs (Intel Xeon).", "Together these used 27 vCPU-minutes."]}}